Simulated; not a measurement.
{"formula": "NaAgSr2Cl6", "space_group": "R3", "property": "effective masses", "method": {"name": "r²SCAN+rVV10 without spin–orbit coupling or phonons, as the bare bands' conductivity masses, averaged over each edge's carriers at 300 K", "program": "The DFT code and BoltzTraP2 26.3.1", "known_error": "We have no test on bands as narrow as its holes', whose masses depend strongly on the functional, and whose real carriers often hop as small polarons, while in our tests the electrons' masses of 12 semiconductors were 8% off HSE06's."}, "notes": ["A carrier's mass is the harmonic mean over directions.", "The distance to the next band is the least at one k-point, among the states within 0.1 eV of the edge.", "Coordinates of k are in the reciprocal axes of the conventional cell.", "The remaining notes are on the crystal's structure and ground state.", "r²SCAN+rVV10 puts Cu's and Ag's filled d levels too high, so such a compound's gap is typically 1 to 2 eV too narrow, and can close."], "structure": {"cell": {"a": 7.106, "c": 18.941}, "sites": [["Na", "3a", 0, 0, 0], ["Ag", "3a", 0, 0, 0.4985], ["Sr", "3a", 0, 0, 0.2018], ["Sr", "3a", 0, 0, 0.7005], ["Cl", "9b", 0.0238, 0.709, 0.5972], ["Cl", "9b", 0.0235, 0.3143, 0.0973]], "relaxed_in": "r²SCAN+rVV10", "starting_structure": "a calculated one from the Alexandria database"}, "values": {"electron_mass_mₑ": 0.46, "electron_density_of_states_mass_mₑ": 0.45, "effective_density_of_conduction_states_at_300_K_per_cm3": 7.6e+18, "conduction_bottom_at": "Γ", "distance_to_the_next_conduction_band_eV": 1.94, "hole_mass_mₑ": 13, "hole_masses_by_direction_mₑ": {"in the ab plane": 26, "along c": 6.2}, "hole_density_of_states_mass_mₑ": 16, "effective_density_of_valence_states_at_300_K_per_cm3": 1.6e+21, "valence_top_at": "near k = (0, 0, 0.3)", "distance_to_the_next_valence_band_eV": 0.0}, "ground_state": {"method": "r²SCAN+rVV10", "program": "dft", "energy_above_hull_meV_per_atom": 63, "magnetic_order": "none"}, "run_times": {"this_property": ["r²SCAN+rVV10 single point with band energies (10 atoms, 50 k-points, bands at 40 k-points): 21 s on 4 vCPUs (Intel Xeon).", "r²SCAN+rVV10 single point with band energies, 4 runs (10 atoms, 50 k-points): from 23 s (bands at 123 k-points) to 32 s (bands at 320 k-points) on 16 vCPUs (Intel Xeon), summing to 1.8 min.", "BoltzTraP2, band interpolation and Boltzmann transport (10 atoms, 3 bands, 357 irreducible k-points): 4 s on 4 vCPUs (AMD EPYC).", "Together these used 30 vCPU-minutes."]}}